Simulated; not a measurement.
{"formula": "La8P3OTe4", "space_group": "R-3m", "property": "orbital make-up of the electronic states", "method": {"name": "r²SCAN+rVV10, with Löwdin's projections of the states", "program": "our DFT code", "known_error": "In our tests on 61 crystals, our DFT code and VASP agreed within 0.05 eV on a centre and 1 point on a share nine times in ten, but another choice of orbitals often changes a share by 10 to 60% of itself, and typically moves a centre by 0.1 eV, or by 0.3 for an early metal's d and 0.7 for a metal's p."}, "notes": ["Our DFT code projects the states on free atoms' orbitals, made orthogonal by Löwdin's method, and our own script averages over energy, so counts and shares are approximate.", "A shell's centre is the mean energy of the middle 80% of its filled states, over all its element's atoms, and its marks are the means around their 10% and 90% points. Its count includes its share of the bonds, so a formally empty shell has one too.", "What a shell has below the lowest energy that is counted, as in the 2s bands of N, O and F, is left out, so its count can be short.", "Energies are from the Fermi level, and states are counted down to −12 eV, or −17 for Te 5s. A shell may have gaps between its marks, so its centre is a mean and needn't be a level. Weight in a distant band can pull a mark far out, and the centre too.", "Densities of states are of both spins, and are converged to about 5%, except beside narrow peaks and in dips. Those at the Fermi level are averaged over about 0.1 eV, so beside a steep edge they take in its tail.", "The rest of the states lies in shells that aren't named, such as most elements' outer s, or in no orbital, as between the atoms. Most metals' empty p shells aren't projected on, so their neighbours' counts and shares take in part of that weight.", "The d shell of La is wide enough to take in part of the neighbours' states, so its weight in the filled states and at the Fermi level can be too high.", "The f shell of La is empty in the free atom, so its count is mixed in from other states, and its weight in the filled states and at the Fermi level depends much on the projection.", "These states are calculated without spin–orbit coupling, which would split Te 5p."], "structure": {"cell": {"a": 8.523, "c": 22.153}, "sites": [["La", "6c", 0, 0, 0.2387], ["La", "18h", 0.16, 0.84, 0.5688], ["P", "9d", 0.5, 0, 0.5], ["O", "3b", 0, 0, 0.5], ["Te", "3a", 0, 0, 0], ["Te", "9e", 0.5, 0, 0]], "relaxed_in": "r²SCAN+rVV10", "starting_structure": "a calculated one from the Alexandria database"}, "values": {"filled_shells": {"La 5d": {"electrons_per_atom": 2.0, "centre_eV": -2.84, "lower_mark_eV": -7.9, "upper_mark_eV": -0.3}, "La 4f": {"electrons_per_atom": 0.2, "centre_eV": -2.27, "lower_mark_eV": -5.2, "upper_mark_eV": -0.2}, "P 3p": {"electrons_per_atom": 3.7, "centre_eV": -2.68, "lower_mark_eV": -3.6, "upper_mark_eV": -2.2}, "O 2p": {"electrons_per_atom": 4.9, "centre_eV": -4.49, "lower_mark_eV": -4.7, "upper_mark_eV": -3.8}, "Te 5s": {"electrons_per_atom": 1.6, "centre_eV": -11.73, "lower_mark_eV": -11.9, "upper_mark_eV": -11.3}, "Te 5p": {"electrons_per_atom": 4.4, "centre_eV": -3.41, "lower_mark_eV": -4.4, "upper_mark_eV": -2.3}}, "states_at_the_fermi_level_per_eV_per_atom": 0.43, "mean_states_per_eV_per_atom_in_ranges_from_the_fermi_level": {"−1.5 to 0 eV": 0.21, "−0.3 to 0 eV": 0.44, "0 to 0.3 eV": 0.44, "0 to 1.5 eV": 0.78}, "shares_at_the_fermi_level_percent": {"La 5d": 77, "La 4f": 11, "Te 5p": 4, "P 3p": 3, "the rest": 4}, "states_at_the_fermi_level_per_eV_per_atom_of_its_element": {"La 5d": 0.66, "La 4f": 0.098, "P 3p": 0.058, "O 2p": 0.033, "Te 5s": 0.002, "Te 5p": 0.072}}, "ground_state": {"method": "r²SCAN+rVV10", "program": "our DFT code", "energy_above_hull_meV_per_atom": 96, "magnetic_order": "none"}, "notes_on_the_results": {"notes": ["Within 1.5 eV of the Fermi level the density of states, per eV and atom and averaged over about 0.1 eV, is highest (1.62) at the upper end of that range. Unaveraged, it is under 0.002, as in a gap or a very light band, from about −1.62 to −1.22 eV."]}, "run_times": {"this_property": ["Our DFT code, r²SCAN+rVV10 single point with density of states (16 atoms, 5×5×5 k-mesh, 10×10×10 k-mesh for the density of states): 1.8 min on 16 vCPUs (Intel Xeon)."]}}